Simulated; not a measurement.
{"formula": "Ru2SbAs3", "space_group": "Pm", "property": "second-order optical susceptibility", "method": {"name": "r²SCAN perturbation theory to third order, for the electrons at low frequency with the ions held", "program": "The DFT code, with our own scripts for the figures over directions", "known_error": "In our tests on CdTe, ZnGeP₂, GaAs and ZnO, whose gaps in r²SCAN are under 1.5 eV, the largest entries were 1.2, 1.2, 1.35 and 3.2 times those measured with infrared light (ZnO's by Zu et al., arXiv:2304.14532), and a smaller entry was far rougher."}, "notes": ["The response has local fields but no excitons, and keeps r²SCAN's own gap, which is about 0.3 eV on its k-mesh, though a mesh can miss the band edges.", "d is half of χ⁽²⁾, in Voigt's notation with x along a, y along b and z normal to both. Symmetry, and Kleinman's at low frequency, gives the entries that aren't listed, and all change sign in the inverted crystal.", "A powder's d is Kurtz and Perry's root mean square over orientations, which ignores phase matching. The largest d is a size, without its sign.", "The values leave out spin–orbit coupling."], "caution": "The crystal's structure or ground state is in some doubt; see the notes after the results.", "values": {"powder_d_pm_per_V": 52.3, "largest_d_with_pump_and_harmonic_polarised_alike_pm_per_V": 102, "light_polarised_for_that_d": "at θ = 79° from z and φ = 0° from x", "d_pm_per_V": {"d11": 91.8, "d31": 33.0, "d13": -32.1, "d32": 26.6, "d33": 25.7, "d12": -12.2}, "refractive_indices_for_light_polarised": {"along b": 4.164, "at θ = 85° from z and φ = 0° from x": 4.531, "at θ = 5° from z and φ = 180° from x": 4.979}, "miller_ratio_pm_per_V": 0.007}, "structure": {"cell": {"a": 5.574, "b": 3.062, "c": 6.343, "beta": 91.31}, "sites": [["Ru", "1a", 0, 0, 0], ["Ru", "1b", 0.4808, 0.5, 0.5174], ["Sb", "1a", 0.8241, 0, 0.3741], ["As", "1a", 0.1773, 0, 0.6515], ["As", "1b", 0.3205, 0.5, 0.1421], ["As", "1b", 0.6666, 0.5, 0.8766]], "relaxed_in": "r²SCAN", "starting_structure": "a calculated one from the Open Quantum Materials Database"}, "ground_state": {"method": "r²SCAN", "program": "dft", "energy_above_hull_meV_per_atom": 41, "magnetic_order": "none"}, "notes_on_the_results": {"notes": ["Miller's ratio is the powder's d over the cube of the mean linear susceptibility. The run bounds its own numerical error at 0.25 pm/V in an entry of d.", "The remaining notes are on the crystal's structure and ground state.", "In r²SCAN, a gap as narrow as this crystal's is often half the real one, or less."]}, "run_times": {"this_property": ["r²SCAN DFPT Raman tensors and χ⁽²⁾ with their ground state (6 atoms, 128 k-points, 1,530-point k-mesh for the density and further k-points of its own for the field's response): 16 min on 16 vCPUs (Intel Xeon)."]}}